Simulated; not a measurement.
{"formula": "Y2AgBi4", "space_group": "P-4m2", "property": "electric field gradients and quadrupole couplings", "method": {"name": "r²SCAN+rVV10", "program": "dft", "known_error": "In our tests on 74 crystals, 83 quadrupole couplings of various elements lay typically 10% from the measured ones, and within 25% four times in five, though small ones can be far off."}, "notes": ["The gradients are for atoms at rest. Vzz is the tensor's principal value of largest size. A coupling is the size of eQVzz/h, for the isotope's tabulated quadrupole moment Q (Stone, IAEA, INDC(NDS)-0833, 2021, and for Bi arXiv:2503.19488). A site's number counts its element's sites in the structure's order. The gradients are calculated with harder PAW data than usual, which can change the gradients at elements other than Bi by about a tenth.", "Spin–orbit coupling is left out, which can move the gradients at and beside Bi. In our tests it moved some heavy elements' by next to nothing, and Bi's in Bi₂Se₃ by over half."], "caution": "Some of these results are doubtful; see the notes after them.", "values": {"sites": {"Y": {"Vzz_1e21_V_per_m2": 0.66, "asymmetry": 0.14}, "Ag": {"Vzz_1e21_V_per_m2": 1.72, "asymmetry": 0.0}, "Bi1": {"Vzz_1e21_V_per_m2": -62.9, "asymmetry": 0.0, "Vzz_axis": "along c", "isotope": "209Bi", "quadrupole_coupling_size_MHz": 642, "highest_NQR_line_MHz": 107}, "Bi2": {"Vzz_1e21_V_per_m2": -61.2, "asymmetry": 0.0, "Vzz_axis": "along c", "isotope": "209Bi", "quadrupole_coupling_size_MHz": 624, "highest_NQR_line_MHz": 104}, "Bi3": {"Vzz_1e21_V_per_m2": 52.6, "asymmetry": 0.59, "Vzz_axis": "along c", "isotope": "209Bi", "quadrupole_coupling_size_MHz": 536, "highest_NQR_line_MHz": 86.8}}}, "structure": {"cell": {"a": 4.522, "c": 9.725}, "sites": [["Y", "2g", 0, 0.5, 0.2377], ["Ag", "1a", 0, 0, 0], ["Bi", "1c", 0.5, 0.5, 0.5], ["Bi", "1d", 0, 0, 0.5], ["Bi", "2g", 0, 0.5, 0.833]], "relaxed_in": "r²SCAN+rVV10", "starting_structure": "a calculated one from the Alexandria database"}, "ground_state": {"method": "r²SCAN+rVV10", "program": "dft", "energy_above_hull_meV_per_atom": 95, "magnetic_order": "none"}, "notes_on_the_results": {"notes": ["By Löwdin's projections, Bi1's p orbital along the axis of Vzz holds 1.32 electrons, and the two across it 1.00 each on average; Bi2's p orbital along the axis of Vzz holds 1.32 electrons, and the two across it 1.01 each on average; Bi3's p orbital along the axis of Vzz holds 1.14 electrons, and the two across it 1.31 each on average. These counts move charge from anions to cations, so they compare only between sites with like neighbours, and to about 0.03 electron. In our tests such counts followed large changes of a gradient, but not always those of about 10%.", "At Y and Ag, a coarser mesh of k-points may change the gradient by up to a quarter, or by 0.04 × 10²¹ V/m² where it is small."]}, "run_times": {"this_property": ["r²SCAN+rVV10 single point with electric field gradients, 2 runs (7 atoms, 800 eV cutoff): 31 s (968 k-points) and 49 s (1,944 k-points) on 16 vCPUs (AMD EPYC).", "r²SCAN+rVV10 single point (7 atoms, 432 k-points): 24 s on 4 vCPUs (AMD EPYC).", "Together these used 23 vCPU-minutes."]}}